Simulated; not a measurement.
{"formula": "Ca2CoTeO6", "space_group": "P2_1/c", "property": "Bader charges", "method": {"name": "r²SCAN+U (U = 2.3 eV on Co), with Bader's analysis of the density", "program": "our DFT code", "known_error": "In our tests on over 100 crystals, our DFT code's and VASP's mean charges of an element differed by 0.01 e in the median, and by about 0.3 e at most, in perchlorates, where our DFT code's match a calculation with all the electrons."}, "notes": ["A Bader charge is not an oxidation state: in a salt it's usually smaller, and in an alloy it also counts how the atoms share the space.", "Our own script averages the atoms' charges, and gives any maximum of the density on a bond between two like atoms of a non-metal or metalloid to those atoms.", "The values leave out spin–orbit coupling.", "The remaining notes are on the crystal's structure and ground state.", "In our tests on oxides, the gap in r²SCAN with a U missed measured ones by 0.5 eV on average, and was about as often too wide as too narrow.", "r²SCAN+U can choose the wrong magnetic order, or give one to a crystal that really has none."], "values": {"mean_charges_e": {"Ca": 1.61, "Co": 1.45, "Te": 3.41, "O": -1.35}, "mean_basin_volumes_Å3": {"Ca": 11.4, "Co": 9.1, "Te": 8.3, "O": 13.0}}, "structure": {"cell": {"a": 5.45, "b": 5.613, "c": 9.418, "beta": 125.03}, "sites": [["Ca", "4e", 0.2348, 0.0548, 0.7487], ["Co", "2a", 0, 0, 0], ["Te", "2d", 0.5, 0, 0.5], ["O", "4e", 0.1676, 0.1914, 0.454], ["O", "4e", 0.2607, 0.7168, 0.4468], ["O", "4e", 0.3568, 0.0331, 0.2602]], "relaxed_in": "r²SCAN+U (U = 2.3 eV on Co)", "starting_structure": "a calculated one from the Materials Project"}, "ground_state": {"method": "r²SCAN+U", "program": "our DFT code", "energy_above_hull_meV_per_atom": 0, "magnetic_order": "antiferromagnetic"}, "run_times": {"this_property": ["Our DFT code, r²SCAN+U single point with Bader charges (40 atoms, 96 k-points, spin-polarised): 2.3 min on 16 vCPUs (AMD EPYC)."]}}